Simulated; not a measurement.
{"formula": "Pd2PtZn3", "space_group": "P4/mmm", "property": "orbital make-up of the electronic states", "method": {"name": "r²SCAN, with Löwdin's projections of the states", "program": "our DFT code", "known_error": "In our tests on 61 crystals, our DFT code and VASP agreed within 0.05 eV on a centre and 1 point on a share nine times in ten, but another choice of orbitals often changes a share by 10 to 60% of itself, and typically moves a centre by 0.1 eV, or by 0.3 for an early metal's d and 0.7 for a metal's p."}, "notes": ["Our DFT code projects the states on free atoms' orbitals, made orthogonal by Löwdin's method, and our own script averages over energy, so counts and shares are approximate.", "A shell's centre is the mean energy of the middle 80% of its filled states, over all its element's atoms, and its marks are the means around their 10% and 90% points. Its count includes its share of the bonds, so a formally empty shell has one too.", "In our tests against measurement (in arXiv:1505.05245 and arXiv:2007.11150), r²SCAN put the d states of Zn and Cd 1.6 to 3.2 eV too high.", "Energies are from the Fermi level, and states are counted down to −12 eV, or −17 for Zn 3d. A shell may have gaps between its marks, so its centre is a mean and needn't be a level. Weight in a distant band can pull a mark far out, and the centre too.", "Densities of states are of both spins, and are converged to about 5%, except beside narrow peaks and in dips. Those at the Fermi level are averaged over about 0.1 eV, so beside a steep edge they take in its tail.", "These states are calculated without spin–orbit coupling, which would split Pt 5d."], "caution": "Some of these results are doubtful; see the notes after them.", "values": {"filled_shells": {"Pd 4d": {"electrons_per_atom": 9.6, "centre_eV": -3.28, "lower_mark_eV": -5.5, "upper_mark_eV": -1.9}, "Pt 5d": {"electrons_per_atom": 9.3, "centre_eV": -3.54, "lower_mark_eV": -6.4, "upper_mark_eV": -1.8}, "Zn 3d": {"electrons_per_atom": 10.0, "centre_eV": -7.49, "lower_mark_eV": -7.9, "upper_mark_eV": -6.5}}, "states_at_the_fermi_level_per_eV_per_atom": 0.19, "mean_states_per_eV_per_atom_in_ranges_from_the_fermi_level": {"−1.5 to 0 eV": 0.27, "−0.3 to 0 eV": 0.2, "0 to 0.3 eV": 0.2, "0 to 1.5 eV": 0.28}, "shares_at_the_fermi_level_percent": {"Pd 4d": 18, "Pt 5d": 10, "Zn 3d": 2, "the rest": 71}, "states_at_the_fermi_level_per_eV_per_atom_of_its_element": {"Pd 4d": 0.1, "Pt 5d": 0.11, "Zn 3d": 0.007}}, "structure": {"cell": {"a": 2.877, "c": 10.149}, "sites": [["Pd", "2g", 0, 0, 0.3354], ["Pt", "1a", 0, 0, 0], ["Zn", "1d", 0.5, 0.5, 0.5], ["Zn", "2h", 0.5, 0.5, 0.1681]], "relaxed_in": "r²SCAN", "starting_structure": "a calculated one from the Alexandria database"}, "ground_state": {"method": "r²SCAN", "program": "our DFT code", "energy_above_hull_meV_per_atom": 6, "magnetic_order": "none"}, "notes_on_the_results": {"notes": ["Within 1.5 eV of the Fermi level the density of states, per eV and atom and averaged over about 0.1 eV, is highest (0.48) at the lower end of that range. Within 1.5 eV of the Fermi level it is lowest (0.19) at the Fermi level.", "The rest of the states lies in shells that aren't named, such as most elements' outer s, or in no orbital, as between the atoms. At the Fermi level it is so large that the named shells are a poor description. Most metals' empty p shells aren't projected on, so their neighbours' counts and shares take in part of that weight."]}, "run_times": {"this_property": ["Our DFT code, r²SCAN single point with density of states (6 atoms, 576 k-points, 3,703-point k-mesh for the density of states): 36 s on 4 vCPUs (AMD EPYC)."]}}